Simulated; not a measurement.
{"film": "amorphous In–Sn–Zn oxide (In:Sn:Zn = 4:1:1)", "defect": "one added H", "series": "Added H atoms in amorphous In–Sn–Zn oxide (In:Sn:Zn = 4:1:1), from site to site", "method": "Plane-wave PAW DFT in our DFT code, at the one k-point (¼, ¼, ¼) and at the film's own fixed lattice. r²SCAN found the structures, with the middle of a smooth cutoff at 330 eV in the searches and then at 540 eV. HSE06, DD-PBE0 and HISS are single points at those structures, at 510 eV. DD-PBE0 has 1/ε∞ = 0.248 of exact exchange, by the film's calculated ε∞, and HISS is a double range-separated hybrid. An even number of electrons was relaxed without spin, and then tested for a lower magnetic state in r²SCAN, but in the hybrids only at saddles with a narrow gap. \"HSE06, relaxed\" is no single point, but has each structure converged again in HSE06. At each charge DFT relaxed starting structures about the site, and for a full shell that stayed there a learned potential proposed more. The lowest form at the site was taken, which needn't be the lowest in the cell. Where hops were searched, it then settled, step by step, into any lower minimum that it reaches with its electrons kept, either over less than 0.2 eV or, if that minimum is no hop away, by a way no higher than its lowest hop. Values are for the settled form unless they say otherwise. H was searched throughout one sphere, of radius 3.5 Å about an O, so its forms lie at different places. At +1 it's a hydroxyl. At −1 it was searched as H⁻ on metal, and separately as a hydroxyl beside two electrons that metals trap within 4.2 Å of the H, and a level takes the lower of those in each method unless it says otherwise. That second search mostly began by drawing two metals together as the O between them made way, or by making room for a lone pair on any Sn, Sb or Ge. It had no learned potential, hops or settling, so how fast its form arises is unknown, and charge 0 wasn't started from it. A hop moves an O or H by over 1.5 Å to another site, or changes what an H is bonded to. It keeps any trapped electrons at every minimum and saddle on its way, and in r²SCAN has a barrier back of at least 0.15 eV. Its barrier is r²SCAN's highest saddle over the start, with no zero-point energy or correction for images. Where it has several, those within 0.1 eV of that one were tested too, and some lower ones, as where its prefactor is large. Its rate adds the waiting time over any of them that lengthens the wait by a quarter or more in some method. An untested one may still be the slowest. A rate is along that one way, and counts no time in any minimum but the start. A hop's end may fall further. A single hop may be undone, so these aren't the activation energies of diffusion. Climbing-image nudged elastic bands (NEBs) ran towards the likeliest neighbouring minima. A saddle was sought at each hump, and any that converged was relaxed down both sides, until saddles, or NEBs with no hump, joined the two ends, or a few rounds had run. The lowest hops found are given, with each sort of end in turn. Rates are from harmonic transition-state theory with quantum modes and no thermal expansion, times Skodje and Truhlar's tunnelling factor for a parabolic barrier. A prefactor is one saddle's rate divided by exp(−barrier/kT), so it includes the zero-point energy, which the barrier leaves out. Every method's rate has r²SCAN's prefactor, in which any other mode within 15 cm⁻¹ of zero counts as 15. The modes are the whole cell's, at the lower cutoff. Structures and charges are r²SCAN's. A metal counts as bonded to O and to H within 2.65 and 2.45 Å for In, 2.6 and 2.35 Å for Sn and 2.5 and 2.25 Å for Zn. A bond to O is broken or made if it passes that by 0.15 Å on both sides. Coordinates are in Å from the O, the vacant site, the H or the middle of two H.", "film's_making": "The film is modelled by 6 cubic and periodic cells of 150 atoms, with no surface and no hydrogen of their own. They're fully oxidised (In at +3, Sn at +4, Zn at +2), so no cation dopes them, and they have no carriers. A learned potential cooled each from a melt, at 30 K/ps from 1,900 to 700 K, at no pressure. Its cations began mixed at random, and cells so small can't show whether they would separate. r²SCAN relaxed the cells to zero pressure, though a cube keeps a shear stress, mostly of 1 to 2 GPa, and aged them: it put a vacancy (neutral, and +2) or a proton at each O, or a hydride beside each metal atom, relaxed, undid that and relaxed again, and kept forms that were over 0.04 eV lower with no O–O or metal–metal bond. A wider search can still find lower ones. A sputtered or ALD film isn't made so, and its structure may differ.", "known_errors": "A random sample of defects was repeated, across some tens of amorphous oxides of In or Sn with various other cations. At the same structures, 55 r²SCAN barriers differed in VASP by 0.04 eV (root mean square; 5% of their mean). Against the RPA at the same structures, 227 barriers differed by 14% of their mean in r²SCAN, 8% in HSE06, 7% in DD-PBE0 and 18% in HISS (root mean squares). On average r²SCAN's were 7% lower, and HISS's 7% higher. The following tests are of the same methods in amorphous In–Ga–Zn oxides, and not in this film. At 34 sites r²SCAN's search was repeated with twice the effort and another seed. Of their 50 lowest barriers, 37 stayed within 0.05 eV. The rest moved by a median of 24%, and three several-fold, mostly as the defect began in another form. At the full cutoff and with opposite finite differences, 12 hops' r²SCAN prefactors moved by 0.08 of a decade (root mean square; 20%), but the harmonic approximation itself wasn't tested. Converged again in cells eight times as large, in r²SCAN at the lower cutoff, 61 barriers moved by 0.10 eV (root mean square; 12% of their mean), and most where the defect rearranges the film widely. Nine more had saddles whose filled level lay over r²SCAN's conduction edge or within 0.3 eV of it, and at least four of those ionised. Even with their electrons kept at the defect, the nine fell by 25% on average (17% in HSE06 at those structures), and two by over 75%. ", "lab_check": "Nothing that this method gives for defects in this film has been checked against measurements. Against six measured amorphous oxides with Sn or Mg, HSE06's gaps were on average 31% too narrow, and HISS's and DD-PBE0's 12 and 15% off (root mean squares). What follows is of the same method in oxides of In, Ga and Zn alone. We found no measurement of single hops in a film, or of H⁻'s, so only H⁺'s long-range diffusion was tested. For H⁺ in crystalline In₂O₃, HSE06's diffusivity at 450 °C was 6 times the measured one, within our bar of 30 times, but its activation energy was 44% (0.21 eV) too high, which misses our bar of 25%. In amorphous InGaZnO₄, HSE06's diffusivity (a geometric mean of eight cells) was off from four measured ones by a factor of 12 (from the logarithms' root mean square), within the bar of 30, being about 12 times too low at 100 °C and 19 times too high at 400. Its activation energy was 54% (0.44 eV) over the slope through those four, which misses the bar of 25%, and the other methods' were 46 to 68% over. The search was widened after the first comparison, in which HSE06 had a factor of 14 and 61%. The four are from one study, by way of a later paper's figure, of films rich in H whose ratio we took to be 1:1:1, and don't lie on one line: deuterium's slope up to 200 °C is 0.89 eV, and H's from 300 °C is 1.29. In crystalline ZnO, where we set no bar as measured slopes disagree, HSE06's diffusivity at 300 °C was about 85 times two measured ones, which traps may lower. Models of films' anneals and transistors' drift that were built on like calculations have missed their tests against measurements.", "cell": {"atoms": "In40 Sn10 Zn10 O90", "side_Å": 12.62, "film's_density_g/cm³": 6.72}, "site": "cell 5, site 71, an O that was chosen at random, apart from its cell's others", "charges": [{"charge": "+1", "start": {"hydrogen_is": "a hydroxyl", "hydrogen": [{"nearest_O_Å": 1.017, "next_O_Å": 1.58, "between_those_O_Å": 2.58, "nearest_O's_metals": "Zn at 2.04 Å (4 O), In at 2.21 Å (5 O), In at 2.30 Å (6 O)", "Bader_charge_e": 0.62}]}, "search": "31 relaxations at neighbouring places, 123 NEBs and 164 saddles, after pooling with another search in this cell", "hops": [{"hop": "the proton moves to another O", "saddles_on_the_way": 3, "H_moves_Å": [1.42], "film's_change": {"furthest_move": "O by 0.97 Å", "move_over_0.5_Å": "4 O and 1 Zn", "bonds_broken": "1 In–O and 1 Zn–O", "bonds_made": "1 In–O and 2 Zn–O"}, "saddle": {"its_unstable_mode_moves_most": "H", "hydrogen": [{"nearest_O_Å": 1.117, "next_O_Å": 1.38, "between_those_O_Å": 2.47, "nearest_O's_metals": "In at 2.14 Å (5 O), In at 2.25 Å (5 O), In at 2.37 Å (6 O)", "Bader_charge_e": 0.62}], "atoms_within_3.5_Å_of_the_moving_H_xyz": "H 0.00 0.00 0.00; O -0.82 0.45 0.61; O 1.06 -0.78 -0.40; In -0.09 -0.58 2.33; Zn 0.38 -2.55 -0.44; In 1.83 0.43 -1.86; O -0.15 0.39 -2.69; O -0.24 -2.61 1.52; In -3.00 -0.47 0.61; In -1.54 2.55 0.94; O 2.72 0.83 1.38; In -1.55 -1.21 -2.61; O -2.94 -0.10 -1.44; Zn -1.34 1.83 -2.43; O 2.11 2.36 -1.19; O -1.38 -2.81 -1.29", "imaginary_wavenumber_cm⁻¹": 404}, "end": {"hydrogen_is": "a hydroxyl", "hydrogen": [{"nearest_O_Å": 0.983, "next_O_Å": 1.95, "between_those_O_Å": 2.92, "nearest_O's_metals": "Zn at 1.96 Å (4 O), In at 2.12 Å (5 O)", "Bader_charge_e": 0.58}]}, "end_over_the_start_eV": {"r²SCAN": 0.68, "HSE06": 0.7, "DD-PBE0": 0.7, "HISS": 0.77, "HSE06, relaxed": 0.69}, "barrier_eV": {"r²SCAN": 1.07, "HSE06": 1.1, "DD-PBE0": 1.1, "HISS": 1.19, "HSE06, relaxed": 1.09}, "barrier's_range_across_methods": {"eV": 0.12, "percent_of_their_mean": 11}, "zero-point_change_eV": -0.13, "rates": {"100 °C": {"prefactor_THz": 10000.0, "log10_of_the_rate_per_second": {"r²SCAN": 1.5, "HSE06": 1.2, "DD-PBE0": 1.1, "HISS": -0.1, "HSE06, relaxed": 1.3}, "range_in_decades": 1.6, "H's_rate_over_D's": 2.6}, "250 °C": {"prefactor_THz": 4300.0, "log10_of_the_rate_per_second": {"r²SCAN": 5.3, "HSE06": 5.0, "DD-PBE0": 5.0, "HISS": 4.1, "HSE06, relaxed": 5.1}, "range_in_decades": 1.2, "H's_rate_over_D's": 1.9}, "400 °C": {"prefactor_THz": 2800.0, "log10_of_the_rate_per_second": {"r²SCAN": 7.4, "HSE06": 7.2, "DD-PBE0": 7.2, "HISS": 6.5, "HSE06, relaxed": 7.3}, "range_in_decades": 0.9, "H's_rate_over_D's": 1.7}}, "notes": ["Its prefactor is unusually large, as the modes are much softer at the saddle. The harmonic rate may be too high, or another of its saddles may limit it."]}, {"hop": "the proton moves to another O", "saddles_on_the_way": 2, "at_the_highest": "H turns on its O", "H_moves_Å": [3.25], "film's_change": {"furthest_move": "O by 0.69 Å", "move_over_0.5_Å": "2 O", "bonds_broken": "1 In–O"}, "saddle": {"its_unstable_mode_moves_most": "H", "hydrogen": [{"nearest_O_Å": 0.965, "next_O_Å": 2.6, "between_those_O_Å": 3.55, "nearest_O's_metals": "In at 2.17 Å (5 O), In at 2.19 Å (5 O)", "Bader_charge_e": 0.53}], "atoms_within_3.5_Å_of_the_moving_H_xyz": "H 0.00 0.00 0.00; O 0.22 -0.89 -0.30; Zn -2.01 0.72 0.13; In 2.32 -0.82 0.32; O -1.11 2.14 0.99; O 2.28 1.16 0.90; In -1.39 -2.32 -0.60; O -0.80 -0.50 2.76; O -2.71 -1.05 0.60; O -2.42 0.97 -1.70; In 0.99 2.64 1.46; O -0.53 -0.70 -3.18; O 2.73 -1.20 -1.81", "imaginary_wavenumber_cm⁻¹": 461}, "end": {"hydrogen_is": "a hydroxyl", "hydrogen": [{"nearest_O_Å": 1.013, "next_O_Å": 1.6, "between_those_O_Å": 2.53, "nearest_O's_metals": "Sn at 2.04 Å (6 O), In at 2.20 Å (5 O), In at 2.52 Å (5 O)", "Bader_charge_e": 0.63}]}, "end_over_the_start_eV": {"r²SCAN": 0.41, "HSE06": 0.42, "DD-PBE0": 0.42, "HISS": 0.48, "HSE06, relaxed": 0.42}, "barrier_eV": {"r²SCAN": 1.15, "HSE06": 1.22, "DD-PBE0": 1.22, "HISS": 1.24, "HSE06, relaxed": 1.22}, "barrier's_range_across_methods": {"eV": 0.09, "percent_of_their_mean": 7}, "zero-point_change_eV": -0.04, "rates": {"100 °C": {"prefactor_THz": 190.0, "log10_of_the_rate_per_second": {"r²SCAN": -1.3, "HSE06": -2.3, "DD-PBE0": -2.2, "HISS": -2.5, "HSE06, relaxed": -2.3}, "range_in_decades": 1.2, "H's_rate_over_D's": 1.3}, "250 °C": {"prefactor_THz": 200.0, "log10_of_the_rate_per_second": {"r²SCAN": 3.2, "HSE06": 2.5, "DD-PBE0": 2.5, "HISS": 2.3, "HSE06, relaxed": 2.5}, "range_in_decades": 0.9, "H's_rate_over_D's": 1.3}, "400 °C": {"prefactor_THz": 210.0, "log10_of_the_rate_per_second": {"r²SCAN": 5.7, "HSE06": 5.2, "DD-PBE0": 5.2, "HISS": 5.0, "HSE06, relaxed": 5.2}, "range_in_decades": 0.7, "H's_rate_over_D's": 1.2}}}, {"hop": "the proton moves to another O", "saddles_on_the_way": 3, "H_moves_Å": [3.65], "film's_change": {"furthest_move": "In by 1.49 Å", "move_over_0.5_Å": "1 In and 3 O", "bonds_broken": "3 In–O", "bonds_made": "3 In–O and 1 Zn–O"}, "saddle": {"its_unstable_mode_moves_most": "H", "hydrogen": [{"nearest_O_Å": 1.262, "next_O_Å": 1.27, "between_those_O_Å": 2.53, "nearest_O's_metals": "In at 2.18 Å (5 O), In at 2.21 Å (6 O), In at 2.36 Å (5 O)", "Bader_charge_e": 0.6}], "atoms_within_3.5_Å_of_the_moving_H_xyz": "H 0.00 0.00 0.00; O 1.02 -0.26 -0.70; O -1.08 0.06 0.67; In -0.40 -1.32 -1.97; In 0.02 0.22 2.54; O -1.93 0.08 -2.17; Zn -2.59 1.42 0.82; O 0.85 2.05 2.13; In 1.70 1.04 -2.37; O -1.42 -2.64 -0.78; In -2.68 -1.52 0.42; O 0.59 -1.70 2.68; In 3.11 -1.23 -0.23", "imaginary_wavenumber_cm⁻¹": 1308}, "end": {"hydrogen_is": "a hydroxyl", "hydrogen": [{"nearest_O_Å": 0.971, "next_O_Å": 2.5, "between_those_O_Å": 2.88, "nearest_O's_metals": "In at 2.24 Å (5 O), In at 2.27 Å (5 O), In at 2.28 Å (6 O)", "Bader_charge_e": 0.6}]}, "end_over_the_start_eV": {"r²SCAN": 0.64, "HSE06": 0.63, "DD-PBE0": 0.63, "HISS": 0.61, "HSE06, relaxed": 0.62}, "barrier_eV": {"r²SCAN": 1.3, "HSE06": 1.39, "DD-PBE0": 1.39, "HISS": 1.57, "HSE06, relaxed": 1.36}, "barrier's_range_across_methods": {"eV": 0.27, "percent_of_their_mean": 19}, "zero-point_change_eV": -0.16, "other_saddles_that_slow_it": [{"over_r²SCAN's_highest_eV": {"r²SCAN": -0.15, "HSE06": -0.16, "DD-PBE0": -0.17, "HISS": -0.33}, "imaginary_wavenumber_cm⁻¹": 461, "zero-point_change_eV": -0.04, "prefactor_THz": {"100 °C": 190.0, "250 °C": 200.0, "400 °C": 210.0}}], "rates": {"100 °C": {"prefactor_THz": 97000.0, "log10_of_the_rate_per_second": {"r²SCAN": -1.4, "HSE06": -2.4, "DD-PBE0": -2.4, "HISS": -4.3, "HSE06, relaxed": -2.0}, "range_in_decades": 2.9, "H's_rate_over_D's": 2.3}, "250 °C": {"prefactor_THz": 15000.0, "log10_of_the_rate_per_second": {"r²SCAN": 3.1, "HSE06": 2.3, "DD-PBE0": 2.3, "HISS": 1.0, "HSE06, relaxed": 2.6}, "range_in_decades": 2.0, "H's_rate_over_D's": 1.8}, "400 °C": {"prefactor_THz": 7100.0, "log10_of_the_rate_per_second": {"r²SCAN": 5.5, "HSE06": 5.0, "DD-PBE0": 5.0, "HISS": 4.0, "HSE06, relaxed": 5.2}, "range_in_decades": 1.5, "H's_rate_over_D's": 1.6}}, "notes": ["Its prefactor is unusually large, as the modes are much softer at the saddle. The harmonic rate may be too high.", "Its rates, and H's over D's (in r²SCAN), count the other saddle given too, while the barrier and the prefactor beside them are those of r²SCAN's highest alone. A height over it is from single points at both saddles, as the search left them, with spin tested only at a narrow gap. Relaxed HSE06 takes HSE06's."]}, {"hop": "the proton moves to another O", "saddles_on_the_way": 3, "H_moves_Å": [4.19], "film's_change": {"furthest_move": "O by 0.95 Å", "move_over_0.5_Å": "4 O", "bonds_broken": "3 In–O", "bonds_made": "1 In–O, 1 Sn–O and 1 Zn–O"}, "saddle": {"its_unstable_mode_moves_most": "H", "hydrogen": [{"nearest_O_Å": 1.217, "next_O_Å": 1.29, "between_those_O_Å": 2.47, "nearest_O's_metals": "Zn at 1.97 Å (4 O), In at 2.20 Å (5 O), In at 2.31 Å (5 O)", "Bader_charge_e": 0.61}], "atoms_within_3.5_Å_of_the_moving_H_xyz": "H 0.00 0.00 0.00; O 0.74 -0.68 0.68; O -1.11 0.50 -0.45; Zn -0.39 0.15 2.07; O 0.38 -1.12 -2.16; In -0.48 -2.50 0.60; Sn -1.53 -0.75 -2.08; O -1.80 -1.29 1.94; O -2.16 -2.21 -0.71; O -0.23 2.01 2.49; In 2.91 -0.79 1.46; In -2.81 1.77 -0.50; In 2.02 -2.26 -1.68", "imaginary_wavenumber_cm⁻¹": 1238}, "end": {"hydrogen_is": "a hydroxyl", "hydrogen": [{"nearest_O_Å": 0.969, "next_O_Å": 2.64, "between_those_O_Å": 2.84, "nearest_O's_metals": "Zn at 2.20 Å (4 O), In at 2.25 Å (6 O), Sn at 2.30 Å (6 O)", "Bader_charge_e": 0.58}]}, "end_over_the_start_eV": {"r²SCAN": 0.5, "HSE06": 0.54, "DD-PBE0": 0.55, "HISS": 0.62, "HSE06, relaxed": 0.55}, "barrier_eV": {"r²SCAN": 1.55, "HSE06": 1.57, "DD-PBE0": 1.58, "HISS": 1.72}, "barrier's_range_across_methods": {"eV": 0.17, "percent_of_their_mean": 11}, "zero-point_change_eV": -0.15, "rates": {"100 °C": {"prefactor_THz": 18000.0, "log10_of_the_rate_per_second": {"r²SCAN": -4.6, "HSE06": -4.9, "DD-PBE0": -5.1, "HISS": -6.9}, "range_in_decades": 2.3, "H's_rate_over_D's": 6.6}, "250 °C": {"prefactor_THz": 3400.0, "log10_of_the_rate_per_second": {"r²SCAN": 0.6, "HSE06": 0.4, "DD-PBE0": 0.3, "HISS": -1.0}, "range_in_decades": 1.6, "H's_rate_over_D's": 3.2}, "400 °C": {"prefactor_THz": 1700.0, "log10_of_the_rate_per_second": {"r²SCAN": 3.6, "HSE06": 3.5, "DD-PBE0": 3.4, "HISS": 2.4}, "range_in_decades": 1.3, "H's_rate_over_D's": 2.4}}, "notes": ["At the saddle, relaxing in HSE06 led to another structure, with a move of 0.8 Å, so that has no value.", "Its prefactor is unusually large, as the modes are much softer at the saddle. The harmonic rate may be too high, or another of its saddles may limit it."]}], "notes": ["It also shifts to and from a neighbouring place, over less than 0.2 eV and with too low a barrier back to count as a hop.", "The search ended while the defect was still finding lower forms, so few of this one's hops were tried."]}, {"charge": "−1", "start": {"hydrogen_is": "H on metal", "hydrogen": [{"nearest_O_Å": 2.678, "its_metals": "Zn at 1.64 Å (3 O), In at 1.95 Å (5 O)", "Bader_charge_e": -0.47}]}, "search": "40 relaxations at neighbouring places, 22 NEBs and 25 saddles", "ionising": "It can give electrons to the conduction band, as it becomes a hydroxyl. In r²SCAN the lowest such way found has its top 1.26 eV over the start. That is only an upper bound, and has no rate, since the band lies well over its true edge at this k-point.", "hops": [{"hop": "H moves among the metals", "saddles_on_the_way": 3, "at_the_highest": "a rearrangement on the way", "H_moves_Å": [3.05], "film's_change": {"furthest_move": "O by 1.65 Å", "move_over_0.5_Å": "7 O and 1 In", "bonds_broken": "5 In–O", "bonds_made": "3 In–O and 1 Zn–O"}, "saddle": {"its_unstable_mode_moves_most": "O", "hydrogen": [{"nearest_O_Å": 2.403, "its_metals": "Zn at 1.85 Å (3 O), In at 1.90 Å (5 O)", "Bader_charge_e": -0.43}], "moving_O's_metals": "In at 2.03 Å (5 O), In at 2.04 Å (5 O), In at 2.57 Å (6 O)", "atoms_within_3.5_Å_of_the_moving_O_xyz": "O 0.00 0.00 0.00; In -0.70 -1.00 1.61; In 0.44 1.91 -0.54; In -1.36 -1.37 -1.70; O 0.39 -2.33 -1.10; In 2.01 -1.09 -1.43; O 1.82 0.92 -1.78; O -2.39 -1.66 0.24; O -1.37 0.76 2.68; H 1.92 -1.16 2.20; Zn 2.67 0.49 1.81; O -1.21 2.40 -1.91; O 3.28 -0.71 0.26; O -0.84 3.23 0.69; O -3.00 0.12 -1.76", "imaginary_wavenumber_cm⁻¹": 72}, "end": {"hydrogen_is": "H on metal", "hydrogen": [{"nearest_O_Å": 2.372, "its_metals": "In at 1.81 Å (5 O), Zn at 1.88 Å (4 O), In at 2.40 Å (5 O)", "Bader_charge_e": -0.43}]}, "end_over_the_start_eV": {"r²SCAN": 0.17, "HSE06": 0.03, "DD-PBE0": 0.03, "HISS": -0.04, "HSE06, relaxed": 0.04}, "barrier_eV": {"r²SCAN": 0.92, "HSE06": 0.82, "DD-PBE0": 0.83, "HISS": 0.79, "HSE06, relaxed": 0.83}, "barrier's_range_across_methods": {"eV": 0.13, "percent_of_their_mean": 16}, "zero-point_change_eV": -0.01, "rates": {"100 °C": {"prefactor_THz": 13.0, "log10_of_the_rate_per_second": {"r²SCAN": 0.7, "HSE06": 2.0, "DD-PBE0": 2.0, "HISS": 2.4, "HSE06, relaxed": 1.9}, "range_in_decades": 1.8, "H's_rate_over_D's": 1.2}, "250 °C": {"prefactor_THz": 12.0, "log10_of_the_rate_per_second": {"r²SCAN": 4.2, "HSE06": 5.2, "DD-PBE0": 5.1, "HISS": 5.5, "HSE06, relaxed": 5.1}, "range_in_decades": 1.3, "H's_rate_over_D's": 1.1}, "400 °C": {"prefactor_THz": 12.0, "log10_of_the_rate_per_second": {"r²SCAN": 6.2, "HSE06": 6.9, "DD-PBE0": 6.9, "HISS": 7.2, "HSE06, relaxed": 6.9}, "range_in_decades": 1.0, "H's_rate_over_D's": 1.1}}}, {"hop": "H moves among the metals", "saddles_on_the_way": 2, "at_the_highest": "a rearrangement on the way", "H_moves_Å": [2.34], "film's_change": {"furthest_move": "O by 1.93 Å", "move_over_0.5_Å": "8 O and 3 In", "bonds_broken": "10 In–O", "bonds_made": "6 In–O and 3 Zn–O"}, "saddle": {"its_unstable_mode_moves_most": "O", "hydrogen": [{"nearest_O_Å": 2.657, "its_metals": "In at 1.90 Å (5 O), In at 2.08 Å (5 O), In at 2.40 Å (5 O)", "Bader_charge_e": -0.48}], "moving_O's_metals": "In at 2.01 Å (5 O), In at 2.04 Å (5 O), In at 2.39 Å (5 O)", "atoms_within_3.5_Å_of_the_moving_O_xyz": "O 0.00 0.00 0.00; In -1.04 -1.08 1.34; In 0.34 1.91 -0.64; In 1.73 -1.06 -1.27; O 0.17 -2.37 -1.25; O 1.76 0.90 -1.84; H -0.86 1.05 2.44; O 2.83 -0.79 0.55; In -1.61 -1.64 -2.08; O -2.60 -1.80 -0.16; O -1.33 2.28 -2.05; Zn 2.73 0.66 1.85; O -1.01 3.20 0.52", "imaginary_wavenumber_cm⁻¹": 57}, "end": {"hydrogen_is": "H on metal", "hydrogen": [{"nearest_O_Å": 2.482, "its_metals": "In at 1.86 Å (5 O), In at 2.02 Å (5 O)", "Bader_charge_e": -0.45}]}, "end_over_the_start_eV": {"r²SCAN": 0.73, "HSE06": 0.61, "DD-PBE0": 0.61, "HISS": 0.59}, "barrier_eV": {"r²SCAN": 1.09, "HSE06": 0.89, "DD-PBE0": 0.89, "HISS": 0.75, "HSE06, relaxed": 0.9}, "barrier's_range_across_methods": {"eV": 0.34, "percent_of_their_mean": 38}, "zero-point_change_eV": 0.02, "other_saddles_that_slow_it": [{"over_r²SCAN's_highest_eV": {"r²SCAN": -0.1, "HSE06": 0.11, "DD-PBE0": 0.1, "HISS": 0.31}, "imaginary_wavenumber_cm⁻¹": 72, "zero-point_change_eV": -0.05, "prefactor_THz": {"100 °C": 120.0, "250 °C": 93.0, "400 °C": 82.0}}], "rates": {"100 °C": {"prefactor_THz": 2.3, "log10_of_the_rate_per_second": {"r²SCAN": -2.4, "HSE06": 0.2, "DD-PBE0": 0.1, "HISS": -0.2, "HSE06, relaxed": 0.0}, "range_in_decades": 2.5, "H's_rate_over_D's": 1.2}, "250 °C": {"prefactor_THz": 2.6, "log10_of_the_rate_per_second": {"r²SCAN": 1.9, "HSE06": 3.7, "DD-PBE0": 3.7, "HISS": 3.8, "HSE06, relaxed": 3.6}, "range_in_decades": 1.9, "H's_rate_over_D's": 1.1}, "400 °C": {"prefactor_THz": 2.6, "log10_of_the_rate_per_second": {"r²SCAN": 4.3, "HSE06": 5.7, "DD-PBE0": 5.7, "HISS": 6.0, "HSE06, relaxed": 5.6}, "range_in_decades": 1.7, "H's_rate_over_D's": 1.1}}, "notes": ["At the end, relaxing in HSE06 led to another structure, with a move of 0.6 Å, so that has no value.", "Its rates, and H's over D's (in r²SCAN), count the other saddle given too, while the barrier and the prefactor beside them are those of r²SCAN's highest alone. A height over it is from single points at both saddles, as the search left them, with spin tested only at a narrow gap. Relaxed HSE06 takes HSE06's."]}]}], "note_on_the_runs": "A run of rough relaxations has up to four, with the time of all and the steps of the longest.", "run_times": ["rough r²SCAN relaxations of a search, in our DFT code, 20 runs (151 atoms): 122 to 1,289 s each on 4 vCPUs (AMD EPYC, AMD EPYC 9755, Intel Xeon).", "rough r²SCAN bands, with their saddles and descents, in our DFT code, 145 runs (151 atoms): 224 to 5,428 s each on 4 vCPUs (AMD EPYC, AMD EPYC 9755, Intel Xeon).", "r²SCAN saddle search and single point, in our DFT code, 8 runs (151 atoms): 183 to 443 s each on 8 vCPUs (AMD EPYC, AMD EPYC 9755, Intel Xeon).", "a rough r²SCAN saddle and its descents, in our DFT code, 2 runs (151 atoms): 412 to 451 s each on 4 vCPUs (Intel Xeon).", "single points in HSE06, DD-PBE0, HISS, with the search for lower states, in our DFT code, 12 runs (151 atoms): 36 to 73 s each on one H100.", "HSE06 saddle search and single point, in our DFT code, 6 runs (151 atoms): 32 to 71 s each on one H100.", "r²SCAN relaxation and single point, in our DFT code, 6 runs (151 atoms): 117 to 307 s each on 8 vCPUs (AMD EPYC, AMD EPYC 9755, Intel Xeon).", "HSE06 relaxation and single point, in our DFT code, 6 runs (151 atoms): 23 to 30 s each on one H100.", "the whole cell's rough r²SCAN force constants, by finite differences, in our DFT code, 10 runs (151 atoms): 149 to 197 s each on one H100.", "single points in r²SCAN, HSE06, DD-PBE0, HISS, with the search for lower states, in our DFT code, 6 runs (151 atoms): 42 to 64 s each on one H100."]}